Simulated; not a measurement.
{"formula": "CsBa2Mn2H11", "space_group": "I4/mmm", "property": "optical response and colour of a metal", "method": {"name": "r²SCAN", "program": "dft", "known_error": "In our tests on 21 metals, its reflectance near 633 nm missed the measured one by 4 percentage points in the median, but by 19 to 28 in copper, TiN and AuAl₂, and in an earlier test by 38 in VN."}, "notes": ["The spectrum is that of independent particles, without local fields or spin–orbit coupling. The free electrons' damping isn't calculated, but taken as 0.1 eV. The transitions between bands are smeared by 0.1 eV, and their lifetimes, which would smooth peaks and dips, are left out.", "A reflectance is a flat surface's at normal incidence, and the colour is that of its mirror reflection in daylight. They and ε are means over polarisations. The film is free-standing and has that mean ε, and the sunlight is AM1.5G. The sphere is far smaller than the wavelength, and a value for a range is a mean over photon energy. The dip is the lowest clear local minimum from 390 to 750 nm, and its place is only rough.", "These are the figures of the magnetic order that is given, and can change much with that order. The plasma energy and colour can be far off if the moments are false.", "The remaining notes are on the crystal's structure and ground state.", "r²SCAN can give a metal moments that are too large, or that the real one lacks, and can choose the wrong order."], "caution": "Some of these results are doubtful; see the notes after them.", "values": {"unscreened_plasma_energy_of_free_electrons_eV": null, "polarisation_of_plasmon_and_onset": "none, as they are those of the mean ε", "lowest_plasmon_eV": null, "interband_onset_eV": null, "reflectance_percent": {"450 nm": 9, "550 nm": 18, "633 nm": 14, "650 nm": 14}, "permittivity_at_633_nm": {"ε1": 2.2, "ε2": 1.7}, "dip_in_reflectance": {"wavelength_nm": 480, "reflectance_percent": 8}, "interband_ε2": {"0.5 eV": 12, "0.75 eV": 4.0, "1 eV": 5.8, "1.25 eV": 3.7, "1.5 eV": 1.9, "2 eV": 1.6, "3 eV": 0.48, "5 eV": 2.2}, "colour_CIELAB": {"L*": 48, "a*": -13, "b*": 19, "C*": 23}, "sunlight_absorbed_by_an_opaque_piece_percent": 82, "daylight_through_a_10_nm_film_percent": 88, "width_of_hyperbolic_range_eV": 0.0, "absorption_of_a_small_sphere_in_water_um2_per_um3": {"400 to 700 nm": 7.4, "700 to 1350 nm": 10}, "mean_interband_ε2_from_800_to_2500_nm": 4.6}, "structure": {"cell": {"a": 5.906, "c": 14.531}, "sites": [["Cs", "2a", 0, 0, 0], ["Ba", "4d", 0, 0.5, 0.25], ["Mn", "4e", 0, 0, 0.3789], ["H", "2b", 0, 0, 0.5], ["H", "4e", 0, 0, 0.2549], ["H", "16m", 0.2061, 0.2061, 0.3679]], "relaxed_in": "r²SCAN", "starting_structure": "a calculated one, made by putting other elements into a structure from the Materials Project or the Crystallography Open Database and relaxing it with the learned potential PET-OMat"}, "ground_state": {"method": "r²SCAN", "program": "dft", "energy_above_hull_meV_per_atom": 35, "magnetic_order": "ferromagnetic"}, "notes_on_the_results": {"notes": ["In this method it is a semimetal, whose few free carriers depend on how the Fermi level is smeared. Their plasma energy comes out about 0.7 eV, which is too rough to count as a value, and the plasmon gets none either.", "Up to 8 eV, the mean ε₂ of the transitions between bands has local peaks of 3.5 at 4.1 eV and 3.2 at 5.7 eV. It is already over 1 at 0.3 eV, the lowest energy that is looked at, so no onset is given. But it falls under 1 higher up. Counting only energies below 5 eV, it stays there longest from 2.29 eV, and that stretch ends at 3.37 eV.", "At 633 nm, by axis, ε is 3.1 + 0.42i across c and 0.36 + 4.2i along c. Depending on the polarisation, it reflects 8% across c and 27% along c, a contrast of 19 points.", "Between 0.5 and 5 eV, a small sphere of it in water absorbs with its most prominent peak at 2.29 eV, where its cross-section for each volume is 19 μm² per μm³ and ε is −1.3 + 2.3i for the polarisation that absorbs most. By 5 eV that cross-section has risen further, to 27. The sphere's plasmon needs ε₁ near −3.5 and a small ε₂.", "From 1.04 eV to 1.48 eV, ε₁ is negative for one polarisation and positive for another, and that is the widest of several such stretches. But to count as hyperbolic it has to be larger in size than ε₂ in both, and no such range is 0.05 eV wide. Within that stretch it comes nearest at 1.32 eV, where ε is 2.8 + 3.0i across c and −2.9 + 4.2i along c.", "The remaining notes are on the crystal's structure and ground state.", "The ground state's bands, in r²SCAN, touch or overlap only slightly, and that functional can close a real gap."]}, "run_times": {"this_property": ["r²SCAN single point with independent-particle optics (16 atoms, 512 k-points, 137 bands, k·p interpolation between the k-points, spin-polarised): 71 s on 16 vCPUs (Intel Xeon)."]}}